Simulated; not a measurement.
{"subject": "A step of wet etching: the Si–Si bond of SiF–Si at a corner of a ten-atom cage cut from silicon and capped with H, as on a (111) face, attacked in water by F⁻ with NH₄⁺, with 3 further water molecules", "context": "The cluster is a free molecule that stands for one site of silicon, with no lattice to hold it. The etchant is met in ammonium fluoride. Clusters and etchants are crossed systematically, so this needn't be a workable etch, and one step's rate isn't a film's etch rate.", "cluster_smiles": "F[Si:1]12[SiH2][SiH]3[SiH2][SiH]([SiH2][SiH]([SiH2]3)[SiH2:2]1)[SiH2]2", "etchant_smiles": "[F-:3].[NH4+]", "numbered_atoms": "1 is the centre, 2 leaves it, and 3 or an atom like it attacks. Protons on N, O, S and halogens are free to move, so the names are of the starting forms.", "total_charge": 0, "method": {"search": "A learned potential (OrbMol-v2), with a correction for the solvent that we fitted to DFT, searched at random for the complexes, intermediates and saddles, with protons passing directly or by way of the other molecules. It kept only paths on which the named etchant breaks the named bond, though a water may bind the centre too, and which leave the cluster's other bonds whole. So an attack by another of the molecules, on another bond or on a capping group may be faster. Most of that search ran on a quicker network that we taught to copy the potential, which then refined the lowest. All structures are closed shells, so no path by way of radicals, or of the solid's own electrons and holes, was searched.", "structures_and_vibrations": "B3LYP-D4 in PySCF, in a C-PCM continuum of water with SMD's radii (but at least 2 Å for metals), then converged the lowest candidates, followed each saddle downhill to both its ends by relaxations in short steps, and gave the vibrations, by differences of its forces. Its basis is def2-SVP on H to F, and def2-TZVP on heavier atoms without the main groups' f functions, with diffuse functions on N, chalcogens and halogens. Every structure, vibration and energy here is from DFT or beyond. ", "energies": "Final energies are single points by PySCF, in the def2-TZVPD basis with density fitting, in SMD's continuum of water at 25 °C, with SMD18's radii for Br and I and at least 2 Å for each metal. Elements past Kr have def2's scalar-relativistic core potentials, and there is no other relativity, no spin–orbit coupling and no counterpoise correction. The second continuum is C-PCM, with 1.2 times the van der Waals radii (1.32 Å for H, and at least 2.4 Å for metals) and no surface tensions. The values in a vacuum are on the same structures. There most ions with two or more negative charges don't bind their last electrons, which only the basis holds in. CCSD(T) is a composite estimate of its basis limit in a vacuum, with ωB97M-V's solvation energy added: Hartree–Fock in quadruple zeta, MP2's correlation extrapolated from triple and quadruple zeta (both by PySCF), and Psi4's DLPNO-CCSD(T) less its local MP2 in triple zeta, with its normal cut-offs, but for a tight one on pairs and looser ones on triples. The bases are jun-cc-pV(n+d)Z for H, B to F and Al to Cl, cc-pwCVnZ for the d block, and aug-cc-pwCVnZ less its highest diffuse shell for the heavier p block, with core potentials from Cu on. The d block's outer cores and the heavier p block's d shells are correlated, and other cores are frozen. On 14 small reactions of ours, the local approximation was 0.014 eV (0.6% of their mean size) from canonical CCSD(T) on average, and at most 0.04 eV (3%), and bound every complex a little too weakly.", "charges_and_bond_orders": "Charges, Wiberg's bond orders (both in intrinsic atomic orbitals) and frontier levels are ωB97M-V's in SMD. Atoms are numbered by their lines in that point's own structure, and angles are in degrees.", "free_energies": "A free energy adds to each method's energy the zero-point and thermal terms of a rigid rotor and harmonic oscillator, with Grimme's free-rotor entropy for soft modes, at 1 mol/L. Each state is the lowest arrangement that was found for it, with no symmetry number or entropy of conformers, so values are for one bond. Changes of conformer and of hydrogen bonds, the moves of protons away from an intermediate's centre or within the reactants' and products' complexes, and a metal's uptake of water are all taken to be fast.", "barriers_and_rates": "The barrier is the largest rise in free energy along the path, from the separate reactants, their complex, or any intermediate that is reached before that rise's top. B3LYP-D4, with estimated thermal terms, judges which minima off the path are so reached. But where such a minimum seemed deep enough to raise the barrier, and its way in lay within about 30 kJ/mol of that top, ωB97M-V at 25 °C settles it for all methods. Every method's barrier is along the path that is lowest by ωB97M-V, which needn't be its own lowest. Rates are Eyring's, with no tunnelling or recrossing. The continuum is that of pure water at 25 °C at every temperature, which is a rough stand-in for a hot or concentrated bath, and its own entropy is counted in the energy. Bringing molecules together costs a gas's entropy here, so a barrier from the separate reactants probably grows too fast with temperature, by roughly 15 kJ/mol in 100 K, and these rates give no reliable activation energy."}, "known_errors": "These calculations missed their check against measurements, in every method. On 31 measured rates of molecules in water, ωB97M-V's barriers are 13 kJ/mol (17%) off on average, which is over a hundredfold in rate. It orders 49 of 53 clearly different pairs of molecules' rates rightly, but its differences are about as far off as the measured ones are large. Against 19 etch rates of Si, Ge and their compounds, each taken as one site's barrier, it's 27 kJ/mol (30%) off, and orders only 16 of 21 clear pairs rightly, so it doesn't predict selectivities. Its 22 activation energies are 30 kJ/mol (51%) too low on average. No molecule tested an oxidation, fluoride's attack on Si, or any bond of Si or Ge but Si–O, and nothing tested HfO₂, ZrO₂, a low-k film or any III–V compound but AlN. For Si–Si and Si–H bonds, ωB97M-V's barriers are 4 kJ/mol (5%) off on average against five etch rates of silicon, in baths with no oxidant. In our own tests, three new searches in place of the one, with an earlier and less thorough way of following them up, moved 102 barriers by 4 kJ/mol (6%) on average, 13 of them by over 10, and by at most 26. Converging and vibrating the structures again in a triple-zeta basis on every atom moved 21 smaller cases' barriers by 1.2 kJ/mol (1.4%) on average, and by at most 4. The forces leave out the grid's response. Adding it, on a finer grid, moved 34 structures' free energies by 0.3 kJ/mol on average (0.4% of a typical barrier), and by at most 3.", "separate_reactants": {"about": "The zero of every level is the cluster alone at 1 mol/L, and the etchant together with its waters at 1 mol/L, each in the continuum. That leaves out the coming together of F⁻ and NH₄⁺ from a dilute bath, whose free energy is −6 kJ/mol by ωB97M-V at 1 mol/L, from three waters round each. The etchant's waters are arranged as in a further search, for forms with fewer hydrogen bonds, whose softer vibrations lower the free energy. ", "cluster": {"centre": "Si2", "centre's_charge": 0.58, "centre's_neighbours": [{"atoms": "Si2–Si10", "group": "SiH₂(Si), which leaves", "length_ang": 2.349, "bond_order": 0.96, "charge": 0.2}, {"atoms": "Si2–F1", "group": "F", "length_ang": 1.654, "bond_order": 0.59, "charge": -0.59, "hydrogen_bonds_accepted": 0, "angle_from_the_leaving_atom": 108}, {"atoms": "Si2–Si3", "group": "SiH₂(Si)", "length_ang": 2.35, "bond_order": 0.96, "charge": 0.2, "angle_from_the_leaving_atom": 110}, {"atoms": "Si2–Si11", "group": "SiH₂(Si)", "length_ang": 2.35, "bond_order": 0.96, "charge": 0.2, "angle_from_the_leaving_atom": 110}], "highest_filled_eV": -9.364, "lowest_empty_eV": -0.008}, "etchant_with_its_waters": {"molecules": "F⁻ + NH₄⁺ + 3 H₂O", "highest_filled_eV": -11.274, "imaginary_modes_counted_as_real_per_cm": ["50i", "33i", "23i", "15i"]}}, "mechanism": "associative: the centre takes a new group, and the bond breaks afterwards", "lowest_path_found": [{"point": "the reactants' complex", "molecules": "Si₁₀H₁₅F + F⁻ + NH₄⁺ + 3 H₂O", "free_energy_at_25_C_kJ_per_mol": {"ωB97M-V": 41.8, "PBE0-D3(BJ)": 36.5, "r²SCAN-D4": 40.6, "LC-ωPBE-D3(BJ)": 41.3, "ωB97M-V in C-PCM": 45.3}, "energy_without_thermal_terms_by_ωB97M-V_kJ_per_mol": -30.7, "centre": "Si2", "centre's_charge": 0.56, "centre's_neighbours": [{"atoms": "Si2–Si10", "group": "SiH₂(Si), which leaves", "length_ang": 2.348, "bond_order": 0.96, "charge": 0.2}, {"atoms": "Si2–F1", "group": "F", "length_ang": 1.662, "bond_order": 0.58, "charge": -0.58, "hydrogen_bonds_accepted": 1, "angle_from_the_leaving_atom": 108}, {"atoms": "Si2–Si3", "group": "SiH₂(Si)", "length_ang": 2.347, "bond_order": 0.96, "charge": 0.21, "angle_from_the_leaving_atom": 110}, {"atoms": "Si2–Si11", "group": "SiH₂(Si)", "length_ang": 2.348, "bond_order": 0.96, "charge": 0.22, "angle_from_the_leaving_atom": 111}]}, {"point": "saddle 1", "what": "Between the two ends of its descents, Si2–F12 forms.", "unstable_mode_per_cm": "91i", "that_mode_mostly_changes": ["Si2–F12"], "free_energy_at_25_C_kJ_per_mol": {"ωB97M-V": 44.7, "PBE0-D3(BJ)": 49.0, "r²SCAN-D4": 46.2, "LC-ωPBE-D3(BJ)": 53.5, "ωB97M-V in C-PCM": 45.4}, "energy_without_thermal_terms_by_ωB97M-V_kJ_per_mol": -28.7, "centre": "Si2", "centre's_charge": 0.71, "centre's_neighbours": [{"atoms": "Si2–Si10", "group": "SiH₂(Si), which leaves", "length_ang": 2.35, "bond_order": 0.95, "charge": 0.19}, {"atoms": "Si2–F1", "group": "F", "length_ang": 1.663, "bond_order": 0.57, "charge": -0.59, "hydrogen_bonds_accepted": 0, "angle_from_the_leaving_atom": 118}, {"atoms": "Si2–Si3", "group": "SiH₂(Si)", "length_ang": 2.35, "bond_order": 0.95, "charge": 0.19, "angle_from_the_leaving_atom": 120}, {"atoms": "Si2–Si11", "group": "SiH₂(Si)", "length_ang": 2.418, "bond_order": 0.86, "charge": 0.11, "angle_from_the_leaving_atom": 99}, {"atoms": "Si2–F12", "group": "F", "length_ang": 2.126, "bond_order": 0.2, "charge": -0.62, "hydrogen_bonds_accepted": 3, "angle_from_the_leaving_atom": 85}]}, {"point": "intermediate 1", "what": "an adduct", "molecules": "Si₁₀H₁₅F₂⁻ + NH₄⁺ + 3 H₂O", "free_energy_at_25_C_kJ_per_mol": {"ωB97M-V": 36.0, "PBE0-D3(BJ)": 39.9, "r²SCAN-D4": 38.0, "LC-ωPBE-D3(BJ)": 48.1, "ωB97M-V in C-PCM": 33.7}, "energy_without_thermal_terms_by_ωB97M-V_kJ_per_mol": -41.0, "centre": "Si2", "centre's_charge": 0.82, "centre's_neighbours": [{"atoms": "Si2–Si10", "group": "SiH₂(Si), which leaves", "length_ang": 2.354, "bond_order": 0.93, "charge": 0.16}, {"atoms": "Si2–F1", "group": "F", "length_ang": 1.675, "bond_order": 0.55, "charge": -0.6, "hydrogen_bonds_accepted": 0, "angle_from_the_leaving_atom": 118}, {"atoms": "Si2–Si3", "group": "SiH₂(Si)", "length_ang": 2.472, "bond_order": 0.78, "charge": 0.05, "angle_from_the_leaving_atom": 94}, {"atoms": "Si2–Si11", "group": "SiH₂(Si)", "length_ang": 2.357, "bond_order": 0.93, "charge": 0.17, "angle_from_the_leaving_atom": 123}, {"atoms": "Si2–F12", "group": "F", "length_ang": 1.863, "bond_order": 0.33, "charge": -0.62, "hydrogen_bonds_accepted": 2, "angle_from_the_leaving_atom": 90}]}, {"point": "saddle 2", "what": "Between the two ends of its descents, Si2–O15 forms and Si2–Si10 breaks.", "unstable_mode_per_cm": "72i", "that_mode_mostly_changes": ["Si2–O15"], "free_energy_at_25_C_kJ_per_mol": {"ωB97M-V": 85.9, "PBE0-D3(BJ)": 103.5, "r²SCAN-D4": 94.8, "LC-ωPBE-D3(BJ)": 119.5, "ωB97M-V in C-PCM": 82.1}, "energy_without_thermal_terms_by_ωB97M-V_kJ_per_mol": 14.5, "centre": "Si2", "centre's_charge": 1.16, "centre's_neighbours": [{"atoms": "Si2–Si10", "group": "SiH₂(Si), which leaves", "length_ang": 4.525, "bond_order": 0, "charge": -0.34}, {"atoms": "Si2–F1", "group": "F", "length_ang": 1.629, "bond_order": 0.62, "charge": -0.57, "hydrogen_bonds_accepted": 0, "angle_from_the_leaving_atom": 115}, {"atoms": "Si2–Si3", "group": "SiH₂(Si)", "length_ang": 2.352, "bond_order": 0.94, "charge": 0.17, "angle_from_the_leaving_atom": 65}, {"atoms": "Si2–Si11", "group": "SiH₂(Si)", "length_ang": 2.351, "bond_order": 0.94, "charge": 0.17, "angle_from_the_leaving_atom": 66}, {"atoms": "Si2–F12", "group": "F", "length_ang": 1.646, "bond_order": 0.59, "charge": -0.59, "hydrogen_bonds_accepted": 0, "angle_from_the_leaving_atom": 145}, {"atoms": "Si2–O15", "group": "OH₂", "length_ang": 3.205, "bond_order": 0.04, "charge": -0.78, "hydrogen_bonds_accepted": 1, "angle_from_the_leaving_atom": 47}]}, {"point": "intermediate 2", "what": "an intermediate with the bond broken and a new group on the centre", "molecules": "Si₁₀H₁₇OF₂⁻ + NH₄⁺ + 2 H₂O", "free_energy_at_25_C_kJ_per_mol": {"ωB97M-V": 79.9, "PBE0-D3(BJ)": 94.5, "r²SCAN-D4": 86.7, "LC-ωPBE-D3(BJ)": 108.0, "ωB97M-V in C-PCM": 75.3}, "energy_without_thermal_terms_by_ωB97M-V_kJ_per_mol": 0.8, "centre": "Si2", "centre's_charge": 1.16, "centre's_neighbours": [{"atoms": "Si2–Si10", "group": "SiH₂(Si), which leaves", "length_ang": 4.331, "bond_order": 0, "charge": -0.3}, {"atoms": "Si2–F1", "group": "F", "length_ang": 1.664, "bond_order": 0.58, "charge": -0.58, "hydrogen_bonds_accepted": 1, "angle_from_the_leaving_atom": 128}, {"atoms": "Si2–Si3", "group": "SiH₂(Si)", "length_ang": 2.349, "bond_order": 0.92, "charge": 0.16, "angle_from_the_leaving_atom": 72}, {"atoms": "Si2–Si11", "group": "SiH₂(Si)", "length_ang": 2.35, "bond_order": 0.93, "charge": 0.18, "angle_from_the_leaving_atom": 73}, {"atoms": "Si2–F12", "group": "F", "length_ang": 1.722, "bond_order": 0.48, "charge": -0.64, "hydrogen_bonds_accepted": 0, "angle_from_the_leaving_atom": 141}, {"atoms": "Si2–O15", "group": "OH₂", "length_ang": 1.988, "bond_order": 0.36, "charge": -0.73, "hydrogen_bonds_accepted": 0, "angle_from_the_leaving_atom": 44}]}, {"point": "saddle 3", "what": "Between the two ends of its descents, H39 moves from O15 to Si10.", "unstable_mode_per_cm": "873i", "that_mode_mostly_changes": ["O15–H39", "Si10–H39"], "free_energy_at_25_C_kJ_per_mol": {"ωB97M-V": 81.1, "PBE0-D3(BJ)": 92.0, "r²SCAN-D4": 78.8, "LC-ωPBE-D3(BJ)": 103.8, "ωB97M-V in C-PCM": 76.0}, "energy_without_thermal_terms_by_ωB97M-V_kJ_per_mol": 13.0, "centre": "Si2", "centre's_charge": 1.19, "centre's_neighbours": [{"atoms": "Si2–Si10", "group": "SiH₂(Si), which leaves", "length_ang": 4.239, "bond_order": 0, "charge": -0.13}, {"atoms": "Si2–F1", "group": "F", "length_ang": 1.674, "bond_order": 0.57, "charge": -0.58, "hydrogen_bonds_accepted": 1, "angle_from_the_leaving_atom": 128}, {"atoms": "Si2–Si3", "group": "SiH₂(Si)", "length_ang": 2.352, "bond_order": 0.91, "charge": 0.14, "angle_from_the_leaving_atom": 76}, {"atoms": "Si2–Si11", "group": "SiH₂(Si)", "length_ang": 2.354, "bond_order": 0.92, "charge": 0.17, "angle_from_the_leaving_atom": 74}, {"atoms": "Si2–F12", "group": "F", "length_ang": 1.748, "bond_order": 0.45, "charge": -0.65, "hydrogen_bonds_accepted": 0, "angle_from_the_leaving_atom": 143}, {"atoms": "Si2–O15", "group": "OH₂", "length_ang": 1.872, "bond_order": 0.44, "charge": -0.79, "hydrogen_bonds_accepted": 0, "angle_from_the_leaving_atom": 41}], "other_changing_bonds": [{"atoms": "Si10–H39", "length_ang": 1.889, "bond_order": 0.48}, {"atoms": "O15–H39", "length_ang": 1.197, "bond_order": 0.43}]}, {"point": "the products' complex", "molecules": "Si₁₀H₁₇OF₂⁻ + NH₄⁺ + 2 H₂O", "free_energy_at_25_C_kJ_per_mol": {"ωB97M-V": -60.6, "PBE0-D3(BJ)": -27.0, "r²SCAN-D4": -46.3, "LC-ωPBE-D3(BJ)": -35.8, "ωB97M-V in C-PCM": -65.5}, "energy_without_thermal_terms_by_ωB97M-V_kJ_per_mol": -136.0, "centre": "Si2", "centre's_charge": 1.19, "centre's_neighbours": [{"atoms": "Si2–Si10", "group": "SiH₃(Si), which leaves", "length_ang": 4.534, "bond_order": 0, "charge": 0.43}, {"atoms": "Si2–F1", "group": "F", "length_ang": 1.756, "bond_order": 0.43, "charge": -0.64, "hydrogen_bonds_accepted": 0}, {"atoms": "Si2–Si3", "group": "SiH₂(Si)", "length_ang": 2.357, "bond_order": 0.9, "charge": 0.14}, {"atoms": "Si2–Si11", "group": "SiH₂(Si)", "length_ang": 2.352, "bond_order": 0.91, "charge": 0.17}, {"atoms": "Si2–F12", "group": "F", "length_ang": 1.802, "bond_order": 0.41, "charge": -0.64, "hydrogen_bonds_accepted": 1}, {"atoms": "Si2–O14", "group": "OH", "length_ang": 1.701, "bond_order": 0.68, "charge": -0.86, "hydrogen_bonds_accepted": 1}]}], "barrier": {"at_25_C_kJ_per_mol": {"ωB97M-V": 85.9, "PBE0-D3(BJ)": 103.5, "r²SCAN-D4": 94.8, "LC-ωPBE-D3(BJ)": 119.5, "ωB97M-V in C-PCM": 82.1}, "range_over_the_methods_kJ_per_mol": 37.4, "that_range_as_percent_of_ωB97M-V's_barrier": 44, "by_ωB97M-V_it_runs": "from the separate reactants to saddle 2", "its_parts_by_ωB97M-V_kJ_per_mol": {"energy_in_a_vacuum": 13.8, "the_continuum": 0.7, "zero_point_energy": 7.4, "thermal_enthalpy": -2.6, "minus_T_times_entropy": 66.6}, "the_same_rise_by_the_structures'_B3LYP-D4_kJ_per_mol": 121.0}, "rates": [{"celsius": 25, "barrier_by_ωB97M-V_kJ_per_mol": 85.9, "log10_of_the_rate_per_second_with_1_mol_per_L_of_etchant_with_its_parts_together": {"ωB97M-V": -2.3, "PBE0-D3(BJ)": -5.3, "r²SCAN-D4": -3.8, "LC-ωPBE-D3(BJ)": -8.1, "ωB97M-V in C-PCM": -1.6}}, {"celsius": 80, "barrier_by_ωB97M-V_kJ_per_mol": 97.7, "log10_of_the_rate_per_second_with_1_mol_per_L_of_etchant_with_its_parts_together": {"ωB97M-V": -1.6, "PBE0-D3(BJ)": -4.2, "r²SCAN-D4": -2.9, "LC-ωPBE-D3(BJ)": -6.6, "ωB97M-V in C-PCM": -1.0}}], "net_reaction": {"about": "That bond's reaction with the neutral reagent, between separate molecules in the continuum with no explicit water, each at 1 mol/L but for water, which is pure. Against eight measured equilibria, ωB97M-V's net reactions are 28 kJ/mol (109%) too favourable for the four in which HF replaces a borate's OH, and 6 (47%) off on average for the rest. Against the NBS tables (Wagman et al., J. Phys. Chem. Ref. Data 11, Suppl. 2, 1982), ωB97M-V in SMD hydrates a lone HF 14 kJ/mol (43%) too weakly, and a water 4 kJ/mol (16%) too strongly, which by itself makes the side with HF too high.", "smiles": "F + F[Si]12[SiH2][SiH]3[SiH2][SiH]([SiH2][SiH]([SiH2]3)[SiH2]1)[SiH2]2 >> F[Si]1(F)[SiH2][SiH]2[SiH2][SiH]([SiH3])[SiH2][SiH]([SiH2]2)[SiH2]1", "free_energy_at_25_C_kJ_per_mol": {"ωB97M-V": -88.4, "PBE0-D3(BJ)": -65.6, "r²SCAN-D4": -85.0, "LC-ωPBE-D3(BJ)": -69.6, "CCSD(T)": -80.1, "ωB97M-V in C-PCM": -88.0}, "energy_without_thermal_terms_by_ωB97M-V_kJ_per_mol": -114.7}, "other_saddles_or_held_points": {"about": "These are the structures' own B3LYP-D4 energies, with no thermal terms, above the reactants' complex. None is on the paths above.", "list": [{"between": ["intermediate 1", "an intermediate with the bond broken and a new group on the centre"], "is_a_saddle": false, "energy_kJ_per_mol": 71.7, "changing_bonds_ang": ["Si–Si 4.22"]}]}, "starts_in_the_search": 9834, "doubts": ["Some of these results are doubtful; see the notes after them."], "series": ["A bond at a corner of a ten-atom cage cut from silicon and capped with H, as on a (111) face, in which what changes is the centre's groups", "Si–Si bonds of a centre with F in cages cut from silicon, in which what changes is the site", "SiF–Si at a corner of a ten-atom cage cut from silicon and capped with H, as on a (111) face with each etchant"], "structures_ang": {"the separate cluster": ["F 1.876 -2.134 2.765", "Si 1.092 -1.247 1.609", "Si -1.159 -1.917 1.536", "Si -2.263 -0.641 -0.101", "Si -1.252 -1.003 -2.188", "Si 1.004 -0.361 -2.099", "Si 1.149 1.914 -1.541", "Si 0.135 2.288 0.543", "Si -2.117 1.635 0.453", "Si 1.247 1.026 2.183", "Si 2.115 -1.638 -0.469", "H -1.791 -1.705 2.868", "H -1.241 -3.365 1.202", "H -3.694 -1.060 -0.152", "H -1.957 -0.202 -3.227", "H -1.356 -2.441 -2.560", "H 1.651 -0.600 -3.421", "H 0.465 2.729 -2.583", "H 2.577 2.332 -1.489", "H 0.230 3.733 0.900", "H -2.766 1.877 1.772", "H -2.832 2.444 -0.571", "H 0.624 1.248 3.517", "H 2.680 1.425 2.260", "H 2.031 -3.086 -0.804", "H 3.552 -1.252 -0.402"], "the reactants' complex": ["F -0.151 2.751 1.969", "Si 0.034 1.106 1.812", "Si 1.411 0.709 -0.046", "Si 1.647 -1.612 -0.315", "Si 2.644 -2.497 1.617", "Si 1.284 -2.067 3.482", "Si -0.823 -3.051 3.159", "Si -1.825 -2.165 1.230", "Si -0.459 -2.598 -0.630", "Si -2.087 0.157 1.478", "Si 1.023 0.252 3.763", "F -1.022 3.355 -2.484", "N -1.705 0.874 -2.879", "O -1.633 4.276 -0.114", "O 1.252 2.890 -3.642", "O 0.790 0.227 -4.121", "H 0.794 1.318 -1.249", "H 2.742 1.337 0.178", "H 2.510 -1.873 -1.503", "H 2.823 -3.967 1.464", "H 3.986 -1.884 1.818", "H 1.920 -2.628 4.709", "H -1.688 -2.793 4.343", "H -0.668 -4.524 3.009", "H -3.167 -2.782 1.027", "H -1.096 -2.057 -1.862", "H -0.299 -4.069 -0.797", "H -2.971 0.465 2.635", "H -2.698 0.734 0.248", "H 0.155 0.535 4.939", "H 2.344 0.902 3.981", "H -2.494 0.783 -3.526", "H -0.851 0.455 -3.305", "H -1.933 0.385 -2.009", "H -1.500 1.906 -2.683", "H -1.094 3.799 0.536", "H -1.367 3.908 -0.999", "H 0.388 3.135 -3.204", "H 1.300 3.435 -4.441", "H 1.421 -0.298 -3.606", "H 1.061 1.170 -3.982"], "saddle 1": ["F 0.463 2.741 1.392", "Si 0.203 1.151 0.982", "Si 1.790 0.118 -0.409", "Si 1.588 -2.223 -0.309", "Si 2.327 -2.980 1.784", "Si 1.007 -1.968 3.435", "Si -1.169 -2.796 3.161", "Si -1.990 -2.033 1.101", "Si -0.649 -2.843 -0.645", "Si -1.992 0.320 1.096", "Si 1.011 0.364 3.120", "F -0.471 2.116 -0.789", "N -1.148 0.801 -3.049", "O -2.380 3.977 -0.438", "O 1.184 3.647 -2.221", "O 0.845 2.162 -4.507", "H 1.712 0.526 -1.838", "H 3.153 0.483 0.078", "H 2.428 -2.816 -1.392", "H 2.226 -4.465 1.863", "H 3.761 -2.614 1.958", "H 1.520 -2.342 4.787", "H -2.059 -2.310 4.252", "H -1.175 -4.286 3.202", "H -3.391 -2.508 0.903", "H -1.129 -2.286 -1.944", "H -0.760 -4.327 -0.726", "H -2.605 0.773 2.379", "H -2.883 0.785 -0.002", "H 0.207 0.946 4.240", "H 2.416 0.821 3.361", "H -2.095 0.998 -3.387", "H -0.439 1.195 -3.713", "H -1.026 -0.214 -2.966", "H -0.993 1.256 -2.119", "H -1.692 3.283 -0.555", "H -3.187 3.485 -0.229", "H 2.068 3.601 -1.827", "H 0.610 3.108 -1.625", "H 1.638 1.633 -4.684", "H 1.077 2.721 -3.724"], "intermediate 1": ["F 2.791 1.181 1.816", "Si 1.374 0.982 0.945", "Si 0.150 1.894 2.890", "Si -2.199 2.044 2.733", "Si -2.789 3.378 0.899", "Si -1.624 2.580 -0.972", "Si -2.266 0.372 -1.435", "Si -1.969 -0.978 0.459", "Si -3.124 -0.063 2.283", "Si 0.302 -1.112 1.052", "Si 0.679 2.704 -0.506", "F 2.488 0.331 -0.399", "N 0.633 -2.983 -2.553", "O 4.118 -1.831 -0.329", "O 2.770 -4.088 -1.107", "O 1.566 -0.369 -2.859", "H 0.404 1.100 4.138", "H 0.599 3.282 3.242", "H -2.830 2.602 3.969", "H -4.261 3.339 0.660", "H -2.413 4.803 1.128", "H -1.922 3.432 -2.162", "H -1.467 -0.164 -2.574", "H -3.698 0.344 -1.848", "H -2.475 -2.352 0.164", "H -4.581 0.048 1.988", "H -2.974 -0.975 3.453", "H 0.351 -1.603 2.462", "H 0.940 -2.169 0.221", "H 1.411 2.739 -1.807", "H 0.923 4.022 0.152", "H 0.911 -1.979 -2.690", "H 1.385 -3.465 -2.002", "H 0.519 -3.439 -3.464", "H -0.256 -3.030 -2.043", "H 3.536 -1.039 -0.301", "H 4.515 -1.881 0.554", "H 3.253 -3.290 -0.774", "H 2.477 -4.553 -0.309", "H 1.887 -0.075 -1.978", "H 0.866 0.258 -3.096"], "saddle 2": ["F -1.680 -1.900 -1.311", "Si -1.416 -0.927 -0.032", "Si -1.574 1.357 -0.571", "Si -1.586 2.551 1.466", "Si -1.773 1.102 3.306", "Si 0.083 -0.337 3.390", "Si 1.995 1.000 3.657", "Si 2.275 2.504 1.879", "Si 0.349 3.838 1.796", "Si 2.509 1.320 -0.152", "Si 0.189 -1.731 1.486", "F -2.811 -1.165 0.809", "N -1.134 -3.178 -3.884", "O -0.680 -0.357 -4.091", "O 1.104 -1.040 -2.009", "O 0.905 -3.723 -2.023", "H -2.913 1.511 -1.214", "H -0.541 1.822 -1.523", "H -2.786 3.440 1.439", "H -3.057 0.348 3.289", "H -1.762 1.933 4.544", "H -0.070 -1.233 4.575", "H 1.863 1.677 4.982", "H 3.179 0.096 3.765", "H 3.369 3.433 2.329", "H 0.448 4.826 0.680", "H 0.127 4.632 3.042", "H 2.862 2.543 -0.997", "H 3.942 0.857 0.109", "H 1.552 -1.848 0.924", "H -0.284 -3.093 1.874", "H -0.411 -3.491 -3.190", "H -2.071 -3.385 -3.524", "H -1.036 -2.150 -4.027", "H -1.001 -3.667 -4.776", "H -1.442 0.219 -3.919", "H -0.295 -0.023 -4.917", "H 0.534 -0.639 -2.697", "H 1.432 -0.302 -1.424", "H 0.569 -4.070 -1.183", "H 1.034 -2.752 -1.876"], "intermediate 2": ["F -2.018 -2.862 -0.537", "Si -1.401 -1.558 0.293", "Si -1.576 0.510 -0.806", "Si -1.536 2.289 0.737", "Si -2.026 1.568 2.916", "Si -0.374 0.075 3.656", "Si 1.694 1.189 3.618", "Si 2.289 1.947 1.478", "Si 0.553 3.358 0.772", "Si 2.580 0.121 0.008", "Si -0.364 -1.902 2.374", "F -2.918 -1.303 1.069", "N 1.623 0.134 -3.623", "O -2.569 -2.375 -3.287", "O 0.290 -2.063 -0.622", "O 0.128 -2.208 -3.300", "H -2.910 0.539 -1.476", "H -0.552 0.737 -1.859", "H -2.571 3.286 0.324", "H -3.386 0.967 3.002", "H -2.018 2.759 3.815", "H -0.675 -0.298 5.072", "H 1.609 2.314 4.597", "H 2.735 0.256 4.146", "H 3.464 2.859 1.697", "H 0.834 3.878 -0.600", "H 0.434 4.556 1.657", "H 3.033 0.941 -1.202", "H 3.961 -0.304 0.479", "H 1.017 -2.450 2.291", "H -1.193 -2.905 3.109", "H 1.038 -0.734 -3.555", "H 2.351 0.012 -4.337", "H 1.031 0.933 -3.877", "H 2.071 0.325 -2.710", "H -2.631 -2.674 -2.361", "H -2.972 -3.086 -3.809", "H 0.254 -2.148 -1.617", "H 1.047 -1.394 -0.418", "H 0.509 -3.011 -3.690", "H -0.855 -2.280 -3.425"], "saddle 3": ["F -1.997 -2.888 -0.548", "Si -1.357 -1.579 0.277", "Si -1.646 0.495 -0.794", "Si -1.540 2.289 0.727", "Si -2.037 1.600 2.914", "Si -0.411 0.090 3.676", "Si 1.676 1.164 3.623", "Si 2.279 1.851 1.462", "Si 0.583 3.289 0.714", "Si 2.566 0.005 0.020", "Si -0.395 -1.891 2.402", "F -2.902 -1.354 1.063", "N 1.542 0.262 -3.668", "O -2.480 -2.429 -3.289", "O 0.274 -1.982 -0.547", "O 0.214 -2.153 -3.287", "H -3.009 0.528 -1.404", "H -0.677 0.753 -1.895", "H -2.538 3.324 0.318", "H -3.402 1.010 2.994", "H -2.028 2.798 3.805", "H -0.716 -0.257 5.098", "H 1.624 2.333 4.551", "H 2.705 0.232 4.174", "H 3.498 2.709 1.626", "H 0.878 3.753 -0.675", "H 0.528 4.513 1.567", "H 3.058 0.734 -1.221", "H 3.875 -0.553 0.530", "H 0.994 -2.430 2.374", "H -1.229 -2.885 3.143", "H 1.021 -0.648 -3.581", "H 2.175 0.233 -4.474", "H 0.873 1.031 -3.789", "H 2.089 0.429 -2.809", "H -2.529 -2.715 -2.358", "H -2.857 -3.161 -3.801", "H 0.270 -2.069 -1.536", "H 1.157 -1.212 -0.303", "H 0.634 -2.944 -3.658", "H -0.762 -2.272 -3.422"], "the products' complex": ["F 0.368 1.174 -0.022", "Si 0.043 0.368 1.504", "Si -0.462 -1.594 0.299", "Si -2.153 -1.239 -1.296", "Si -3.814 0.243 -0.553", "Si -2.881 2.311 0.048", "Si -1.574 3.237 -1.674", "Si -0.343 1.779 -3.048", "Si -1.321 -0.341 -3.294", "Si 1.915 1.538 -2.456", "Si -1.574 2.011 1.970", "F -0.249 -0.457 3.079", "N 2.944 -3.127 1.572", "O 1.655 0.656 1.962", "O 1.230 -2.619 3.739", "O 3.610 -0.610 0.540", "H 0.745 -2.061 -0.448", "H -0.889 -2.740 1.156", "H -2.805 -2.541 -1.635", "H -4.822 0.421 -1.638", "H -4.534 -0.323 0.624", "H -3.998 3.271 0.307", "H -0.641 4.238 -1.080", "H -2.487 4.003 -2.574", "H -0.353 2.397 -4.410", "H -2.451 -0.235 -4.263", "H -0.318 -1.265 -3.899", "H 2.736 1.703 -3.692", "H 2.212 0.177 -1.939", "H -0.902 3.312 2.269", "H -2.459 1.709 3.133", "H 3.777 -3.624 1.903", "H 0.624 -3.357 3.911", "H 2.290 -2.960 2.377", "H 3.224 -2.208 1.145", "H 2.474 -3.702 0.865", "H 1.848 0.373 2.869", "H 0.648 -1.854 3.531", "H 2.387 2.555 -1.485", "H 2.915 -0.080 1.004", "H 3.384 -0.540 -0.400"]}, "notes_on_the_results": {"doubts": ["The structures' own method gives a barrier 35 kJ/mol higher, so ωB97M-V's own saddle may lie elsewhere."]}, "run_times": ["search by a learned potential (OrbMol-v2) plus a model of solvation (41 atoms): 1,286 s on 32 vCPUs (Intel Xeon).", "convergence of saddles, with the descents to their ends, by B3LYP-D4 in C-PCM water, in PySCF, 7 runs (41 atoms): 1,994 to 3,350 s each on 32 vCPUs (AMD EPYC, Intel Xeon).", "relaxation of the lowest candidates by B3LYP-D4 in C-PCM water, in PySCF, 4 runs (41 atoms): 1,177 to 1,741 s each on 32 vCPUs (AMD EPYC, Intel Xeon).", "vibrations by B3LYP-D4 in C-PCM water, in PySCF, 23 runs (26 to 41 atoms): 731 to 2,127 s each on 32 vCPUs (AMD EPYC, Intel Xeon).", "def2-TZVPD single points in PySCF, in four functionals in SMD water, and in ωB97M-V also in C-PCM and a vacuum, 9 runs (41 atoms): 866 to 1,242 s each on 16 vCPUs (AMD EPYC).", "search by a learned potential (OrbMol-v2) plus a model of solvation, 3 runs (15 to 28 atoms): 38 to 397 s each on 16 vCPUs (AMD EPYC).", "relaxation of the lowest candidates by B3LYP-D4 in C-PCM water, in PySCF, 2 runs (26 to 28 atoms): 123 to 742 s each on 16 vCPUs (AMD EPYC).", "relaxation of the lowest candidates by B3LYP-D4 in C-PCM water, in PySCF, 2 runs (2 to 15 atoms): 12 to 152 s each on 4 vCPUs (AMD EPYC).", "vibrations by B3LYP-D4 in C-PCM water, in PySCF, 2 runs (2 to 15 atoms): 7 to 250 s each on 4 vCPUs (AMD EPYC).", "search by a learned potential (OrbMol-v2) plus a model of solvation (2 atoms): 11 s on 4 vCPUs (AMD EPYC).", "def2-TZVPD single points in PySCF, in four functionals in SMD water, and in ωB97M-V also in C-PCM and a vacuum, 2 runs (26 to 28 atoms): 487 to 640 s each on 8 vCPUs (AMD EPYC, Intel Xeon).", "def2-TZVPD single points in PySCF, in four functionals in SMD water, and in ωB97M-V also in C-PCM and a vacuum, 2 runs (2 to 15 atoms): 11 to 102 s each on 4 vCPUs (AMD EPYC)."]}